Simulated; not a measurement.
{"material": "Im-3m Fe(110) on P-3m1 Ni₂In₃(01-11)", "family": "joints between two conductors", "design": {"substrate": "Ni2In3", "film": "Fe", "fit": 1}, "method": "One abrupt interface between two stoichiometric slabs in vacuum, at 0 K, with the film strained to the substrate. Indices are on the axes of each space group's standard setting. Each crystal was relaxed beforehand in r²SCAN+rVV10 in VASP. The learned potential PET-MAD ranked its faces and endings, and with D3 chose the arrangement, and but for magnetic metals and some other magnets set the film's thinning and inner displacements and each slab's far face, which DFT holds as they are. r²SCAN+rVV10 in our DFT code (PAW, 480 eV, dipole correction) relaxed up to 6 Å on each side of the interface, and the same atoms of each slab alone, for up to three pairs of endings. The values are those of the pair with the highest work of separation less the cost of its two cuts, which is the potential's less what the bare slabs gain in DFT.", "check_against_measurements": {"summary": "The works were compared with published values for 30 pairs. The 6 pairs of solid elements, whose values rest on estimated surface energies, were 0.27 J/m² off (root mean square), but the 24 of a metal on a carbide, nitride or boride, mostly measured as liquid drops and then raised by 28% (the median by which the solid metals' calculated surface energies exceed their liquids' measured surface tensions), were 1.3 J/m² too high on average, and their differences hardly beat predicting none (1.15 against 1.26 J/m²). The work functions of 41 faces, nearly all of elements, were 0.31 eV off, and 0.11 eV too low on average. Works between other compounds, and the distance, are unchecked. About a fifth of the library was added after this comparison: most of its magnets, ordered alloys and semimetals, every crystal of over 24 atoms, and those with Pr, Nd or a noble gas.", "properties": {"work of separation": {"bar": "missed, with an error in a change of 1.18 J/m², against a bar of 0.45 and 1.44 for predicting no change", "least_change_taken_as_resolved": "1.45 J/m²"}, "contact potential": {"bar": "missed, with an error in a change of 0.41 eV, against a bar of 0.30 and 0.82 for predicting no change", "least_change_taken_as_resolved": "0.45 eV"}}}, "warnings": ["Nothing tests how far the two crystals would react in time, or whether this interface could be grown. Other faces, endings or oxygen contents can give very different values."], "caution": "Some of these results are doubtful; see the notes after them.", "substrate": {"formula": "Ni2In3", "space_group": "P-3m1", "lattice_lengths_A": [4.377, 4.377, 5.264], "face": "(01-11)", "cells_in_the_ending": 1, "outer_planes_before_relaxing": "In, Ni at 0.4 Å, In at 1.0 Å, Ni at 1.6 Å", "on_the_relaxed_bare_face": "each element's outermost atom lies at a depth of 0.0 Å for In and 0.4 Å for Ni", "bare_work_function_eV": 4.3}, "film": {"formula": "Fe", "space_group": "Im-3m", "lattice_lengths_A": [2.855, 2.855, 2.855], "face": "(110)", "cells_in_the_ending": 1, "outer_planes_before_relaxing": "Fe, Fe at 2.0 Å", "note": "The lattice lengths are the unstrained crystal's, and the bare levels the strained film's.", "bare_work_function_eV": 5.08}, "fit": "10 cells of Fe(110) on 2 of Ni₂In₃(01-11), with [1-1-2] along [1-213], in 56.8 Å² and 100 atoms; the film is strained by +2.7% and −4.1% in the plane and +0.8% along its normal", "values": {"work_of_separation_J_per_m2": 2.84, "shortest_distance_across_A": 2.37, "contact_potential_eV": 0.77}, "standard_errors": {}, "definitions": {"work_of_separation_J_per_m2": "The energy to part the interface into two relaxed slabs, with the film still strained.", "shortest_distance_across_A": "The shortest distance between an atom of the substrate and one of the film.", "contact_potential_eV": "The film's work function less the substrate's, on the bare faces that join."}, "search": ["the learned potential PET-MAD, with D3's dispersion, relaxed 32 placings, and has a work of separation of 3.29 J/m² for this one", "Ni₂In₃ ends, before relaxing and in one cell of its face, in In, Ni at 0.4 Å, In at 1.0 Å, Ni at 1.6 Å", "the potential has no spin, and was given Cr in place of Fe", "in the search, ferromagnetic Fe kept its bulk's structure throughout"], "other_endings": [], "bonding": "shortest distance across 2.37 Å (Fe–Ni, the film's atom first); contacts within 1.17 times their covalent radii and 0.7 Å of both atoms' shortest: Fe–Ni 15.8 per nm² at 2.37–2.94 Å, Fe–In 21.1 per nm² at 2.50–3.14 Å", "structure": {"cell_A": [[-2.189, 6.487, 0.0], [-8.754, 0.0, 0.0], [0.0, 0.0, 38.4]], "symbols": "In Ni In Ni In In Ni In Ni In In Ni In Ni In In Ni In Ni In In Ni In Ni In In Ni In Ni In In Ni In Ni In In Ni In Ni In Fe Fe Fe Fe Fe Fe Fe Fe Fe Fe Fe Fe Fe Fe Fe Fe Fe Fe Fe Fe Fe Fe Fe Fe Fe Fe Fe Fe Fe Fe Fe Fe Fe Fe Fe Fe Fe Fe Fe Fe Fe Fe Fe Fe Fe Fe Fe Fe Fe Fe Fe Fe Fe Fe Fe Fe Fe Fe Fe Fe", "substrate_atoms": 40, "positions_from_the_learned_potential_A": [[-8.75, 2.96, 7.63], [-2.19, 1.47, 8.11], [-8.75, 0.02, 8.26], [-8.75, 5.31, 9.06], [-2.19, 3.69, 9.46], [-2.19, 0.9, 10.63], [-2.19, 5.79, 10.99], [-8.75, 4.42, 11.55], [-2.19, 3.08, 12.16], [-8.75, 1.44, 12.51], [-2.09, 5.19, 13.72], [-8.72, 3.53, 14.0], [-2.21, 2.19, 14.51], [-8.78, 0.83, 15.26], [-8.74, 5.94, 15.92], [-8.76, 3.07, 16.57], [-2.12, 1.31, 16.82], [-4.06, 0.37, 18.14], [-9.06, 5.17, 18.46], [-2.25, 3.26, 18.33], [-4.37, 2.96, 7.63], [-6.56, 1.47, 8.11], [-4.37, 0.02, 8.26], [-4.37, 5.31, 9.06], [-6.56, 3.69, 9.46], [-6.57, 0.9, 10.63], [-6.56, 5.79, 10.99], [-4.38, 4.42, 11.55], [-6.56, 3.08, 12.16], [-4.38, 1.44, 12.51], [-6.64, 5.18, 13.74], [-4.42, 3.54, 14.03], [-6.57, 2.09, 14.6], [-4.33, 0.8, 15.27], [-4.34, 5.63, 15.61], [-4.51, 2.94, 16.64], [-6.51, 1.34, 18.66], [-0.13, 0.32, 18.08], [-4.21, 5.03, 18.5], [-6.64, 3.97, 18.28], [-3.71, 4.78, 30.77], [-4.14, 3.48, 28.74], [-3.71, 4.78, 26.7], [-4.14, 3.48, 24.67], [-3.71, 4.78, 22.64], [-4.14, 3.48, 20.6], [-10.05, 5.43, 30.77], [-1.74, 4.13, 28.74], [-10.05, 5.43, 26.7], [-1.74, 4.13, 24.67], [-10.05, 5.43, 22.64], [-1.74, 4.13, 20.6], [-7.65, 6.08, 30.77], [-8.08, 4.78, 28.74], [-7.65, 6.08, 26.7], [-8.08, 4.78, 24.67], [-7.65, 6.08, 22.64], [-8.08, 4.78, 20.6], [-3.05, 0.24, 30.77], [-5.68, 5.43, 28.74], [-3.05, 0.24, 26.7], [-5.68, 5.43, 24.67], [-3.05, 0.24, 22.64], [-5.68, 5.43, 20.6], [-0.64, 0.89, 30.77], [-3.27, 6.08, 28.74], [-0.64, 0.89, 26.7], [-3.27, 6.08, 24.67], [-0.64, 0.89, 22.64], [-3.27, 6.08, 20.6], [-6.99, 1.54, 30.77], [-7.43, 0.24, 28.74], [-6.99, 1.54, 26.7], [-7.43, 0.24, 24.67], [-6.99, 1.54, 22.64], [-7.43, 0.24, 20.6], [-4.58, 2.19, 30.77], [-5.02, 0.89, 28.74], [-4.58, 2.19, 26.7], [-5.02, 0.89, 24.67], [-4.58, 2.19, 22.64], [-5.02, 0.89, 20.6], [-2.17, 2.84, 30.77], [-2.61, 1.54, 28.74], [-2.17, 2.84, 26.7], [-2.61, 1.54, 24.67], [-2.17, 2.84, 22.64], [-2.61, 1.54, 20.6], [-8.52, 3.48, 30.77], [-8.96, 2.19, 28.74], [-8.52, 3.48, 26.7], [-8.96, 2.19, 24.67], [-8.52, 3.48, 22.64], [-8.96, 2.19, 20.6], [-6.11, 4.13, 30.77], [-6.55, 2.84, 28.74], [-6.11, 4.13, 26.7], [-6.55, 2.84, 24.67], [-6.11, 4.13, 22.64], [-6.55, 2.84, 20.6]], "relaxed_positions_A": [[-8.75, 2.96, 7.63], [-2.19, 1.47, 8.11], [-8.75, 0.02, 8.26], [-8.75, 5.31, 9.06], [-2.19, 3.69, 9.46], [-2.19, 0.9, 10.63], [-2.19, 5.79, 10.99], [-8.75, 4.42, 11.55], [-2.19, 3.08, 12.16], [-8.75, 1.44, 12.51], [-2.13, 5.2, 13.72], [-8.74, 3.56, 14.01], [-2.21, 2.2, 14.55], [-8.79, 0.87, 15.23], [-8.75, 5.93, 15.84], [-8.77, 3.08, 16.6], [-2.14, 1.38, 16.95], [-4.22, 0.26, 17.98], [-8.89, 5.22, 18.44], [-2.23, 3.52, 18.35], [-4.37, 2.96, 7.63], [-6.56, 1.47, 8.11], [-4.37, 0.02, 8.26], [-4.37, 5.31, 9.06], [-6.56, 3.69, 9.46], [-6.57, 0.9, 10.63], [-6.56, 5.79, 10.99], [-4.38, 4.42, 11.55], [-6.56, 3.08, 12.16], [-4.38, 1.44, 12.51], [-6.62, 5.19, 13.72], [-4.42, 3.56, 14.02], [-6.57, 2.14, 14.61], [-4.35, 0.84, 15.25], [-4.36, 5.71, 15.62], [-4.44, 2.99, 16.65], [-6.5, 1.27, 18.64], [-0.07, 0.25, 17.96], [-4.32, 5.17, 18.37], [-6.61, 3.82, 18.34], [-3.7, 4.74, 30.75], [-4.14, 3.44, 28.72], [-3.7, 4.74, 26.69], [-4.14, 3.45, 24.63], [-3.7, 4.74, 22.55], [-4.16, 3.44, 20.42], [-10.05, 5.39, 30.75], [-1.73, 4.09, 28.72], [-10.05, 5.39, 26.69], [-1.73, 4.08, 24.63], [-10.03, 5.4, 22.63], [-1.68, 4.15, 20.7], [-7.64, 6.04, 30.75], [-8.08, 4.74, 28.72], [-7.64, 6.04, 26.69], [-8.07, 4.73, 24.64], [-7.63, 6.04, 22.61], [-8.03, 4.72, 20.59], [-3.04, 0.2, 30.75], [-5.67, 5.39, 28.72], [-3.04, 0.2, 26.69], [-5.66, 5.4, 24.63], [-3.04, 0.21, 22.53], [-5.68, 5.37, 20.48], [-0.64, 0.85, 30.75], [-3.26, 6.04, 28.72], [-0.64, 0.85, 26.69], [-3.26, 6.04, 24.62], [-0.64, 0.85, 22.53], [-3.28, 6.02, 20.46], [-6.98, 1.5, 30.75], [-7.42, 0.2, 28.72], [-6.98, 1.5, 26.69], [-7.42, 0.2, 24.65], [-6.98, 1.46, 22.61], [-7.43, 0.16, 20.51], [-4.57, 2.15, 30.75], [-5.01, 0.85, 28.72], [-4.57, 2.15, 26.69], [-5.01, 0.86, 24.63], [-4.57, 2.16, 22.56], [-5.03, 0.81, 20.53], [-2.17, 2.79, 30.75], [-2.6, 1.5, 28.72], [-2.17, 2.79, 26.69], [-2.61, 1.49, 24.62], [-2.18, 2.77, 22.57], [-2.6, 1.47, 20.37], [-8.51, 3.44, 30.75], [-8.95, 2.15, 28.72], [-8.51, 3.44, 26.69], [-8.96, 2.13, 24.63], [-8.52, 3.41, 22.58], [-8.92, 2.15, 20.39], [-6.11, 4.09, 30.75], [-6.54, 2.79, 28.72], [-6.11, 4.09, 26.69], [-6.55, 2.79, 24.64], [-6.1, 4.1, 22.6], [-6.53, 2.72, 20.67]], "largest_force_eV_per_A": 0.061}, "notes_on_the_results": {"warnings": ["The joined cell has rearranged, moving an atom of Ni in Ni₂In₃ by 1.5 Å, and another search could end elsewhere."]}, "run_times": ["structure search with the learned potential PET-MAD and D3 (100 atoms): 98 s on 16 vCPUs (AMD EPYC).", "r²SCAN+rVV10 relaxation of a slab in our DFT code, 3 runs (40 to 100 atoms): 37 to 1,369 s each on 16 vCPUs (AMD EPYC).", "r²SCAN+rVV10 single point of a slab in our DFT code (100 atoms): 349 s on 60 vCPUs (AMD EPYC).", "r²SCAN+rVV10 single point of a slab in our DFT code, 2 runs (40 to 60 atoms): 50 to 52 s each on 16 vCPUs (AMD EPYC)."]}